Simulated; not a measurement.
{"formula": "WCl4", "space_group": "C2/m", "property": "relaxed structure and ground state", "method": {"name": "BLYP", "program": "dft", "in_general": "The crystal is relaxed with density functional theory in a plane-wave PAW code, using BLYP, a GGA functional, with spin. DFT starts from a learned potential's guess (PET-MAD or PET-OMat) where that lies near the starting structure, and from the starting structure too where the guess goes far. A few collinear magnetic orders are tried wherever a moment survives, and the relaxation keeps the starting symmetry unless such an order lowers it. All this is at 0 K, for perfectly ordered crystals, without zero-point energy, spin–orbit coupling, a Hubbard U or long-range dispersion forces."}, "caution": "Some of these results are doubtful; see the notes after them.", "values": {"volume_Å3_per_atom": 63.61, "density_g_per_cm3": 1.7, "formation_energy_eV_per_atom": -0.92, "band_gap_eV": 0.38, "least_direct_gap_eV": 0.43, "magnetic_order": "none"}, "structure": {"cell": {"a": 19.607, "b": 6.638, "c": 13.185, "beta": 132.15}, "sites": [["W", "4g", 0, 0.2036, 0], ["Cl", "4i", 0.1373, 0, 0.1355], ["Cl", "4i", 0.3856, 0, 0.8871], ["Cl", "8j", 0.0017, 0.2377, 0.1769]], "relaxed_in": "BLYP", "starting_structure": "a calculated one from the Materials Project", "before_relaxation": {"space_group": "C2/m", "cell": {"a": 12.186, "b": 6.467, "c": 8.289, "beta": 130.82}, "sites": [["W", "4g", 0, 0.2036, 0], ["Cl", "4i", 0.212, 0, 0.1833], ["Cl", "4i", 0.3233, 0, 0.8472], ["Cl", "8j", 0.0216, 0.2383, 0.295]]}}, "notes_on_the_results": {"notes": ["Relaxed WCl₄: space group C2/m, which is within 0.1 Å of space group Immm, 10 atoms in the primitive cell, 63.61 Å³ per atom, 1.70 g/cm³", "Neighbours: W has 6 Cl (2 at 2.32, 2 at 2.41 and 2 at 2.58 Å) and 1 W at 2.70 Å [WCl₆ octahedron, uneven bonds, angles 80 to 112°]. Cl1 has 2 W at 2.41 Å (68° apart). Cl2 has 2 W at 2.58 Å (100° apart). Cl3 has 1 W at 2.32 Å.", "The strongest bonds, judged by their lengths, form chains, and the shortest contact between those is Cl–Cl at 7.01 Å.", "DFT ends in this structure from a learned potential's guess, which lay near the starting structure.", "Formation energy: −0.920 eV per atom, from bcc W (space group Im-3m) and Cl₂ molecules.", "Magnetism: no moments. No lower state came from starting with parallel or opposed spins.", "Band gap (BLYP): 0.38 eV, indirect, from the zone-boundary point k = (0.5, 0.5, 0) to the zone-boundary point k = (1, 0, 0). The least direct gap is 0.43 eV, at a point near k = (0.92, 0.36, 0). Here k is in the reciprocal axes of the conventional cell."], "on_the_method": {"caveats": ["Its layers, chains or molecules are all but unbound in this functional, so its volume probably depends on where the relaxation stopped."]}}, "run_times": {"this_calculation": ["BLYP single point, 5 runs (10 atoms): from 8 s (24 k-points, light settings) to 16 s (24 k-points, spin-polarised, light settings) on 4 vCPUs (AMD EPYC), summing to 63 s.", "BLYP relaxation, 3 runs (10 atoms): from 5 s (45 k-points, 2 steps) to 1.8 min (100 k-points, 29 steps) on 16 vCPUs, summing to 2.0 min.", "BLYP single point with band energies (10 atoms, 45 k-points, bands at 61 k-points): 11 s on 16 vCPUs (Intel Xeon).", "BLYP single point with band energies (10 atoms, 45 k-points, bands at 31 k-points): 26 s on 4 vCPUs (AMD EPYC).", "Together these used 41 vCPU-minutes."]}}